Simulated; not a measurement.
{"formula": "BiSc(BO3)2", "space_group": "R-3", "property": "refractive index and optical absorption", "method": {"name": "r²SCAN by independent particles, moved to HSE06's gap, without excitons, local fields, phonons or spin–orbit coupling", "program": "dft", "known_error": "In our tests on 54 crystals with direct gaps over 1.2 eV, it missed the refractive index measured below the gap by 3% on average, while Abbe numbers were about a quarter too high, and absorption near the edge was often only half the measured."}, "notes": ["If p, d or f levels of Bi form a band edge, spin–orbit coupling mixes them, which can brighten a weak or forbidden transition, though not one that parity forbids, and can shrink the spread between polarisations.", "The onsets share the error of HSE06's gap. In our tests on 56 compounds of Tl, Pb or Bi, HSE06 without spin–orbit coupling missed the measured gap by 0.5 eV on average, and was usually too wide.", "Coordinates of k are in the reciprocal axes of the conventional cell.", "The remaining notes are on the crystal's structure and ground state.", "With spin–orbit coupling a gap in r²SCAN is usually too narrow, so it needn't be nearer the real one than the gap without."], "caution": "Some of these results are doubtful; see the notes after them.", "structure": {"cell": {"a": 4.949, "c": 16.133}, "sites": [["Bi", "3a", 0, 0, 0], ["Sc", "3b", 0, 0, 0.5], ["B", "6c", 0, 0, 0.2438], ["O", "18f", 0.0341, 0.2937, 0.2448]], "relaxed_in": "r²SCAN", "starting_structure": "a calculated one, made by putting other elements into a structure from the Materials Project or the Crystallography Open Database and relaxing it with the learned potential PET-OMat"}, "values": {"refractive_index_at_long_wavelengths": 1.98, "electronic_permittivity": 3.93, "refractive_index_at_589_nm": 2.03, "refractive_index_at_589_nm_by_polarisation": {"across c": 2.05, "along c": 1.98}, "birefringence_at_long_wavelengths": 0.072, "birefringence_at_589_nm": 0.077, "abbe_number": 32, "onset_of_direct_absorption_at_1_per_μm_eV": 5.31, "onset_above_band_gap_eV": 0.18, "onset_of_direct_absorption_at_10_per_μm_eV": 5.43, "direct_absorption_at_589_nm_per_μm": 0, "efficiency_of_an_ideal_solar_cell_0.5_μm_thick_by_direct_absorption_percent": 0.0}, "ground_state": {"method": "r²SCAN", "program": "dft", "energy_above_hull_meV_per_atom": 0, "magnetic_order": "none"}, "notes_on_the_results": {"notes": ["Every transition is moved up by 0.95 eV, which makes the least direct gap 5.31 eV, as in HSE06. The band gap in HSE06 is 5.13 eV, and without phonons nothing is absorbed between the two.", "The transition across r²SCAN's least direct gap, at a point near k = (0.32, 0.09, 0.65), is weak: its Kane energy 2|p|²/m is 0.83 eV, as a mean over polarisations (1.2 across c and 0.00 along c). The first transition at that point whose mean Kane energy is 1 eV or more lies 1.49 eV higher.", "Some polarisation reaches 1 per μm at 5.31 eV, and at 5.47 eV all of them do, a spread of 0.16 eV. By axis, it is first reached at 5.31 eV across c and 5.47 eV along c.", "Up to 12 eV, the mean ε₂, smoothed, has peaks of 3.8 at 6.0 eV, 6.1 at 7.0 eV, 6.6 at 8.0 eV and 3.6 at 9.3 eV.", "Spin–orbit coupling, which is left out, narrows the least direct gap by 0.91 eV, and may move the onsets by as much.", "The remaining notes are on the crystal's structure and ground state.", "Without spin–orbit coupling, a wide gap in r²SCAN of an oxide of Bi is typically within about 10% of the measured edge of absorption."]}, "run_times": {"this_property": ["HSE06 single point with band energies (10 atoms, 4×4×4 k-mesh, bands at 2 k-points): 12 s on 16 vCPUs (AMD EPYC).", "r²SCAN single point with independent-particle optics, 2 runs (10 atoms, 196 k-points): 8 s (1 k-point for the optics, 22 empty bands) and 82 s (32 empty bands) on 4 vCPUs (AMD EPYC).", "Together these used 9.2 vCPU-minutes."]}}